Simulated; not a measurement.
{"formula": "CePu2O4", "space_group": "Fd-3m", "property": "relaxed structure and formation energy", "method": {"name": "r²SCAN+U (U = 1 eV on Ce)", "program": "dft", "known_error": "On oxides and halides of Ce and uranium in our tests, it missed measured formation enthalpies by 0.04 eV per atom on average."}, "notes": ["A learned potential took the relaxation's first steps, and DFT finished it. No distortion of lower symmetry was looked for, except any that an order of spins or orbitals brings, so the crystal may be unstable against one.", "The values with spin–orbit coupling rest on a further run, with no atom moved and the spins started along c. All the others leave it out.", "The hull is built from a list of measured and predicted phases of these elements, in the same method. Most of those were relaxed by a learned potential and then loosely by DFT, which in a few left the potential's cell as it was.", "The energies of the metals with a U, and of O₂, F₂ and Cl₂, each have a shift that is fitted to measured formation enthalpies.", "The density takes Pu's mass number as 244.", "The states at the Fermi level are averaged over about 0.1 eV.", "Our list of phases has no other structure of this formula, so none was compared.", "A partly filled 5f shell has several states in r²SCAN, and a calculation can end in one that is up to 0.1 eV per atom above the lowest, with another gap and another ranking of the magnetic orders.", "The moments on plutonium are the spins alone, without the orbital moment, which opposes the spin and is usually as large or larger. The real moments on plutonium, and their order, may be quite different, or they may vanish. With five 5f electrons plutonium's real moment is about 1 μB at most, and with six it is zero, so a larger spin here doesn't mean a larger real moment.", "Plutonium has no stable isotope, so this crystal is radioactive.", "The formation energy isn't corrected for spin–orbit coupling.", "r²SCAN+U can choose the wrong magnetic order, or give one to a crystal that really has none."], "caution": "Some of these results are doubtful; see the notes after them.", "structure": {"origin_choice": 2, "cell": {"a": 9.989}, "sites": [["Ce", "8a", 0.125, 0.125, 0.125], ["Pu", "16d", 0.5, 0.5, 0.5], ["O", "32e", 0.2608, 0.2608, 0.2608]], "relaxed_in": "r²SCAN+U (U = 1 eV on Ce)", "before_relaxation": {"source": "a calculated one from the Open Quantum Materials Database", "space_group": "Fd-3m", "origin_choice": 2, "cell": {"a": 10.044}, "sites": [["Ce", "8a", 0.125, 0.125, 0.125], ["Pu", "16d", 0.5, 0.5, 0.5], ["O", "32e", 0.2593, 0.2593, 0.2593]]}}, "values": {"formation_energy_eV_per_atom": -3.327, "energy_above_hull_meV_per_atom": 139, "band_gap_eV": 0.0, "states_at_fermi_level_per_eV_per_atom": 0.62, "unenhanced_sommerfeld_coefficient_mJ_per_K2_per_mol_of_atoms": 1.46, "density_g_per_cm3": 9.23, "volume_Å3_per_atom": 17.8, "magnetic_order": "ferromagnetic", "kind_of_order_is_decided_in_this_method": true, "net_moment_μB_per_formula_unit": 11.97, "band_gap_with_spin_orbit_eV": 0.0, "states_at_fermi_level_with_spin_orbit_per_eV_per_atom": 0.62, "dimensions_of_bonding": 3, "is_polar": false, "nearest_neighbours_Å": {"Ce–O": 2.35, "Pu–O": 2.39}, "neighbours": {"Ce": "4 O at 2.35 Å [CeO₄ tetrahedron]", "Pu": "6 O at 2.39 Å [PuO₆ octahedron, angles 85 to 95°]", "O": "1 Ce at 2.35 Å and 3 Pu at 2.39 Å"}, "shortest_distances_of_other_pairs_Å": {"Pu–Pu": 3.53}, "lowest_mixture_of_other_formulas": [{"formula": "Ce3Pu5O12", "space_group": "I2_12_12_1", "share_of_atoms": 0.571, "formation_energy_eV_per_atom": -3.625, "structure_is_by_analogy": true}, {"formula": "PuO", "space_group": "R-3m", "share_of_atoms": 0.286, "formation_energy_eV_per_atom": -2.984, "structure_is_from": "the Materials Project"}, {"formula": "Ce2O3", "space_group": "Ia-3", "share_of_atoms": 0.143, "formation_energy_eV_per_atom": -3.795, "structure_is_from": "the Materials Project"}], "energy_above_that_mixture_meV_per_atom": 139}, "notes_on_the_results": {"notes": ["Through its 4 O, Ce shares corners with 12 Pu. Through its 6 O, Pu shares edges with 6 Pu, and corners with 6 Ce.", "The formation energy is relative to Ce's fitted energy, distorted δ-Pu (not its usual form, antiferromagnetic in r²SCAN, unlike the real metal) and O₂'s fitted energy.", "The relaxed crystal is itself among the listed phases, one from OQMD.", "An order of the f orbitals strains the crystal by up to 0.2% and shifts atoms by up to 0.03 Å, which is averaged out in the structure that is given. Before that averaging, Ce has 4 O (1 at 2.32 and 3 at 2.36 Å); 3/4 of Pu has 6 O (4 at 2.38 and 2 at 2.41 Å) and 1/4 has 6 O at 2.41 Å.", "Occupations of the f shells' natural orbitals, out of 1 for each spin, with U = 1 eV on Ce: Ce, majority 0.97, 0.20, 0.02 × 2, 0.01 × 3 and minority 0.02, 0.01 × 6.", "The electrons with a U may settle in several states, and this is the lowest that a search found in this cell. The orbitals with a U have less symmetry than the starting structure, and the atoms were free to follow. The moment on Ce is the spin alone, without the orbital moment, which opposes the spin and is usually larger.", "r²SCAN puts the filled 5f levels of plutonium too high and the empty ones too low, which can close a gap, and then makes its magnetic order unreliable. Such salts are usually insulators, so the real crystal may well have a gap."]}, "run_times": {"relaxation_and_ground_state": ["The learned potential PET-OMat, first guess at the structure, which DFT may not use (14 atoms): 8 s on 4 vCPUs (Intel Xeon).", "r²SCAN+U single point, 30 runs (14 atoms, spin-polarised): from 43 s to 7.2 min (both of those: 5×5×5 k-mesh, light settings) on 4 vCPUs, summing to 62 min.", "r²SCAN+U single point, 15 runs (spin-polarised): from 38 s (14 atoms, 432 k-points) to 16 min (28 atoms, 196 k-points) on 16 vCPUs, summing to 80 min.", "r²SCAN+U single point (28 atoms, 216 k-points, spin-polarised): 26 min on 32 vCPUs (AMD EPYC).", "r²SCAN+U search for the lowest filling of the orbitals, 3 runs (14 atoms, spin-polarised, light settings): from 28 s (16 k-points) to 75 s (2×2×2 k-mesh) on 4 vCPUs (Intel Xeon), summing to 2.4 min.", "r²SCAN+U relaxation, 8 runs (spin-polarised): from 99 s (14 atoms, 7×7×7 k-mesh, 2 steps) to 23 min (28 atoms, 108 k-points, 6 steps) on 16 vCPUs, summing to 62 min.", "r²SCAN+U relaxation, 3 runs (28 atoms, spin-polarised): from 10 min (196 k-points, 2 steps) to 2.5 h (216 k-points, 17 steps) on 32 vCPUs, summing to 4.2 h.", "r²SCAN+U single point, with its SCF unconverged (14 atoms, 4×4×4 k-mesh, spin-polarised, light settings): 7.5 min on 4 vCPUs (Intel Xeon).", "r²SCAN+U single point, with its SCF unconverged (28 atoms, 216 k-points, spin-polarised): 30 min on 16 vCPUs (Intel Xeon).", "r²SCAN+U relaxation, with its SCF unconverged, 2 runs (28 atoms, spin-polarised): 11 min (96 k-points) and 15 min (216 k-points) on 16 vCPUs.", "r²SCAN+U single point with band energies, 2 runs (14 atoms, 7×7×7 k-mesh, spin-polarised): 2.0 min (bands at 3 k-points) and 2.2 min (bands at 111 k-points) on 16 vCPUs (Intel Xeon).", "r²SCAN+U single point with density of states (14 atoms, 4×4×4 k-mesh, 8×8×8 k-mesh for the density of states, spin-polarised): 47 s on 16 vCPUs (Intel Xeon).", "r²SCAN+U+SOC single point with density of states (14 atoms, 4×4×4 k-mesh, 8×8×8 k-mesh for the density of states): 15 min on 16 vCPUs (Intel Xeon).", "Together these used 211 vCPU-hours."]}}